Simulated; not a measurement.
{"formula": "Ba2CuUO6", "space_group": "I4/m", "property": "lattice thermal conductivity", "of": {"temperature_K": 300}, "method": {"name": "the phonons' Boltzmann equation with three-phonon, four-phonon and isotope scattering but none by spins, and wave-like tunnelling between branches, on forces from r²SCAN", "program": "The DFT code, phono3py 4.13 and FourPhonon 1.3, with our own scripts for the force constants", "known_error": "In our test of r²SCAN near 300 K on 44 crystals that are bonded in three dimensions, it lay typically 13% above single crystals' measured values and 50% above polycrystals', and one in ten was off by a factor of 2. None of those was a metal or a magnet, or held hydrogen."}, "notes": ["The crystal is taken as perfectly ordered, and any mixing of its elements on one kind of site, as in a solid solution, would usually lower the conductivity, and greatly if their masses differ widely.", "The conductivity is a mean over directions, for the perfect lattice as it is at 0 K, whether or not that survives to this temperature.", "The force constants were fitted to the forces in 64 randomly displaced supercells, with Born charges found by perturbation theory with PBEsol+U, on the crystal as relaxed in that, with a U of 7 eV on Cu.", "The strongest bonds set the cubic forces' share, which says little of a loosely held atom.", "The carriers' medians are weighted by the heat that each mode carries, and that of the free path needn't be the product of the other two. These medians follow whichever modes still carry the heat, so more scattering can raise them.", "Branches are counted from the lowest at each wavevector.", "The phonons' mesh has 810 wavevectors, and a listed mode's share of the heat is that of all its equivalent wavevectors together. The modes nearest Γ also stand for the longer waves that the mesh misses, so their shares, and those of the lowest frequencies, depend on the mesh. The four-phonon rates are sampled at random, so the lifetime and share of a mode that is scattered mostly that way can be far off.", "Tunnelling between branches is in the conductivity, and is left out of the shares of the heat and of the medians.", "An element's sites are numbered in the order in which the structure lists them.", "The heat capacity and the diffusivity too are the vibrations' alone.", "Wavevectors q are in the reciprocal axes of the conventional cell.", "The vibrations are calculated without spin–orbit coupling, which can shift them with such heavy atoms.", "The remaining notes are on the crystal's structure and ground state.", "With spin–orbit coupling a gap in r²SCAN is usually too narrow, so it needn't be nearer the real one than the gap without.", "r²SCAN can choose the wrong magnetic order, or give one to a crystal that really has none."], "caution": "The crystal's structure or ground state is in some doubt; see the notes after the results.", "structure": {"cell": {"a": 5.753, "c": 8.983}, "sites": [["Ba", "4d", 0, 0.5, 0.25], ["Cu", "2a", 0, 0, 0], ["U", "2b", 0, 0, 0.5], ["O", "4e", 0, 0, 0.2745], ["O", "8h", 0.221, 0.2632, 0]], "relaxed_in": "r²SCAN", "starting_structure": "a calculated one from the Materials Project"}, "values": {"conductivity_W_per_m_K": 2.1, "conductivity_by_axis_W_per_m_K": {"a": 2.3, "b": 2.3, "c": 1.8}, "isotopically_pure_conductivity_W_per_m_K": 2.1, "conductivity_in_100_nm_grains_W_per_m_K": 2.0, "conductivity_by_axis_within_one_100_nm_grain_W_per_m_K": {"a": 2.2, "b": 2.2, "c": 1.6}, "frequency_below_which_heat_is_carried_in_100_nm_grains_cm-1": {"50%": 103, "90%": 475}, "percent_of_heat_by_the_lowest_three_branches_in_100_nm_grains": 38, "lattice_thermal_diffusivity_mm2_per_s": 0.9, "isochoric_heat_capacity_MJ_per_m3_K": 2.37, "heat_carriers": {"median_free_path_nm": 2.4, "median_speed_km_per_s": 2.0, "median_lifetime_ps": 1.8, "percent_of_heat_capacity_that_carries_half_the_heat": 8.9}, "frequency_below_which_heat_is_carried_cm-1": {"50%": 94, "90%": 468}, "percent_of_heat_by_frequency_cm-1": {"0 to 100": 52, "100 to 200": 22, "200 to 300": 6, "300 to 400": 5, "400 to 500": 7, "500 to 600": 6, "over 600": 1}, "percent_of_heat_by_branch": {"1": 15, "2": 18, "3": 9, "4": 5, "5": 2, "6": 3, "7 to 30": 48}, "modes_that_carry_the_most_heat": [{"branch": 2, "at": "q = (1/9, 0, 0)", "equivalent_wavevectors": 4, "frequency_cm-1": 18, "speed_km_per_s": 2.7, "lifetime_ps": 29, "percent_of_heat": 2.9}, {"branch": 3, "at": "q = (1/9, 0, 0)", "equivalent_wavevectors": 4, "frequency_cm-1": 33, "speed_km_per_s": 5.0, "lifetime_ps": 5.4, "percent_of_heat": 1.8}, {"branch": 3, "at": "q = (0, 0, 1/5)", "equivalent_wavevectors": 2, "frequency_cm-1": 28, "speed_km_per_s": 3.6, "lifetime_ps": 16, "percent_of_heat": 1.7}, {"branch": 1, "at": "q = (1/9, 0, 1/5)", "equivalent_wavevectors": 8, "frequency_cm-1": 20, "speed_km_per_s": 2.0, "lifetime_ps": 15, "percent_of_heat": 1.6}, {"branch": 2, "at": "q = (1/9, 0, 1/5)", "equivalent_wavevectors": 8, "frequency_cm-1": 23, "speed_km_per_s": 2.6, "lifetime_ps": 7.1, "percent_of_heat": 1.3}, {"branch": 1, "at": "q = (1/9, 1/9, 1/5)", "equivalent_wavevectors": 8, "frequency_cm-1": 25, "speed_km_per_s": 2.1, "lifetime_ps": 11, "percent_of_heat": 1.1}, {"branch": 3, "at": "q = (1/9, 0, 1/5)", "equivalent_wavevectors": 8, "frequency_cm-1": 41, "speed_km_per_s": 4.3, "lifetime_ps": 2.3, "percent_of_heat": 1.1}, {"branch": 4, "at": "q = (1/9, 1/9, 0)", "equivalent_wavevectors": 4, "frequency_cm-1": 46, "speed_km_per_s": 4.8, "lifetime_ps": 3.7, "percent_of_heat": 1.0}], "heat_capacity_weighted_anharmonic_linewidth_percent_of_frequency": 3.9, "cubic_forces_at_classical_thermal_displacements_percent_of_harmonic": 15, "four_phonon_percent_of_heat_carrying_phonons_scattering": 18, "tunnelling_percent_of_conductivity": 16}, "ground_state": {"method": "r²SCAN", "program": "dft", "energy_above_hull_meV_per_atom": 21, "magnetic_order": "antiferromagnetic"}, "notes_on_the_results": {"notes": ["The forces are those of the antiferromagnetic state that was calculated, at 0 K. Its spins then have less symmetry than the crystal, so the fit averages the force constants over their domains, and misses the harmonic forces by 1.0%. Heat that the spins carry is left out, and so is their scattering of phonons. That scattering would lower the lattice's part, above all where the spins are disordered. In our test at 300 K, MnF₂, MnO and MnTe, and NiO and Fe₂O₃ with a U, came out at 0.7 to 1.4 times their measured conductivities, but Cr₂O₃ at 3.4 times.", "The conductivity would be 21% higher without four-phonon scattering, and 3% lower in the relaxation-time approximation.", "Our own correction for the longest sound waves, which phono3py's mesh samples poorly, gives 6% of the conductivity.", "The grains' walls are taken to scatter every phonon. The conductivity in grains includes 0.33 W/(m K) of tunnelling, which was calculated again with the walls' scattering added to the modes' widths. The values by axis within one grain include tunnelling.", "Tunnelling isn't calculated again for the mean values without four-phonon scattering and with one isotope of each element, but is held at 0.33 W/(m K).", "By the fitted force constants, the lowest optical mode at Γ is 35 cm⁻¹, with 87% of its kinetic energy on O (51% on O2 and 37% on O1) and 13% on Ba; and the lowest mode of the waves that double the cell, at q = (1/2, 0, 1/2), is 52 cm⁻¹, with 60% of its kinetic energy on Ba and 31% on U. Under 40 cm⁻¹ the fit can be off by tens of cm⁻¹, and can hide a weak instability. A mode can be low because its atoms are heavy, so these shares needn't show which atom is held most loosely.", "A separate calculation of its harmonic spectrum, by frozen waves, found no imaginary mode at its own wavevectors.", "The remaining notes are on the crystal's structure and ground state.", "Without a U, the gap in r²SCAN of a compound with moments on an open d shell can be several times too narrow."]}, "run_times": {"this_property": ["Drawing of randomly displaced supercells: 2 s on 4 vCPUs (AMD EPYC).", "r²SCAN single point, 68 runs (spin-polarised): from 18 s (60 atoms, 2×2×2 k-mesh) to 1.9 min (100 atoms, 12 k-points) on 16 vCPUs (AMD EPYC), summing to 54 min.", "PBEsol+U single point, 4 runs (20 atoms, spin-polarised): from 15 s (18 k-points, light settings) to 35 s (32 k-points) on 4 vCPUs (AMD EPYC), summing to 97 s.", "PBEsol+U single point (20 atoms, 144 k-points, spin-polarised): 27 s on 16 vCPUs (AMD EPYC).", "PBEsol+U search for the lowest filling of the orbitals, 2 runs (20 atoms, 8 k-points, spin-polarised, light settings): 12 to 22 s each on 4 vCPUs (AMD EPYC).", "PBEsol+U relaxation (20 atoms, 32 k-points, spin-polarised, 9 steps): 5.3 min on 16 vCPUs (AMD EPYC).", "PBEsol+U single point with band energies, 3 runs (20 atoms, 144 k-points, spin-polarised): from 20 s (bands at 30 k-points) to 37 s (bands at 62 k-points) on 16 vCPUs (AMD EPYC), summing to 88 s.", "PBEsol+U DFPT permittivity and Born charges with their ground state (20 atoms, 72 k-points, 288-point k-mesh for the field's response in a reduced basis, spin-polarised): 8.4 min on 16 vCPUs (AMD EPYC).", "phono3py and FourPhonon, phonon Boltzmann transport with three-phonon scattering and randomly sampled four-phonon processes, after a fit of force constants to given forces (10 atoms, 810 three-phonon q-points): 2.9 min on 16 vCPUs (AMD EPYC).", "Together these used 19 vCPU-hours."]}}